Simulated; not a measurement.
{"formula": "Li5TaO5", "space_group": "C2/c", "property": "Bader charges", "method": {"name": "r²SCAN, with Bader's analysis of the density", "program": "our DFT code", "known_error": "In our tests on over 100 crystals, our DFT code's and VASP's mean charges of an element differed by 0.01 e in the median, and by about 0.3 e at most, in perchlorates, where our DFT code's match a calculation with all the electrons."}, "notes": ["Sites are numbered by element in the order of the structure's list, and are given only where an element's atoms differ by 0.05 e or more.", "A Bader charge is not an oxidation state: in a salt it's usually smaller, and in an alloy it also counts how the atoms share the space.", "Our own script averages the atoms' charges, and gives any maximum of the density on a bond between two like atoms of a non-metal or metalloid to those atoms.", "The values leave out spin–orbit coupling.", "The remaining notes are on the crystal's structure and ground state.", "In a wide-gap oxide of Ti, V, Nb, Ta, Mo or W, the gap in r²SCAN is typically 0 to 15% below the measured edge of absorption, by our tests."], "caution": "The crystal's structure or ground state is in some doubt; see the notes after the results.", "structure": {"cell": {"a": 5.664, "b": 9.209, "c": 8.971, "beta": 104.5}, "sites": [["Li", "4e", 0, 0.1703, 0.25], ["Li", "8f", 0.1243, 0.3256, 0.0601], ["Li", "8f", 0.1583, 0.1148, 0.5415], ["Ta", "4e", 0, 0.5875, 0.25], ["O", "4e", 0, 0.3855, 0.25], ["O", "8f", 0.1586, 0.3312, 0.6061], ["O", "8f", 0.1871, 0.1127, 0.0883]], "relaxed_in": "r²SCAN", "starting_structure": "a calculated one from the Materials Project"}, "values": {"mean_charges_e": {"Li": 0.89, "Ta": 2.85, "O": -1.46}, "charges_of_unlike_sites_e": {"O1": -1.4, "O2": -1.44, "O3": -1.53}, "mean_basin_volumes_Å3": {"Li": 3.1, "Ta": 10.6, "O": 17.3}}, "ground_state": {"method": "r²SCAN", "program": "our DFT code", "energy_above_hull_meV_per_atom": 42, "magnetic_order": "none"}, "notes_on_the_results": {"notes": ["The remaining notes are on the crystal's structure and ground state.", "Another structure of this formula, one from the Materials Project in space group C2/m, lies 38 meV per atom below the crystal."]}, "run_times": {"this_property": ["Our DFT code, r²SCAN single point with Bader charges (22 atoms, 196 k-points): 9 s on 16 vCPUs (AMD EPYC)."]}}